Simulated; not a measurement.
{"formula": "K2SrOsO5", "space_group": "Immm", "property": "Mössbauer parameters", "of": {"nucleus": "189Os"}, "method": {"name": "r²SCAN", "program": "dft", "known_error": "These runs use the DFT code's usual PAW data, as the ground state did."}, "notes": ["The parameters are for atoms at rest. Velocities are for the γ ray of 36.2 keV. The coupling is eQVzz, for the ground level's tabulated quadrupole moment Q of +860 mb (Stone, IAEA, INDC(NDS)-0833, 2021).", "The hyperfine field rests on the calculated magnetic order, leaves out its orbital and dipolar parts, which can be as large, and isn't given as a value. It has hardly been tested at this nucleus, and may be several times off.", "The isomer shift is against a source of ¹⁸⁹Ir, from the density at the nucleus by a straight line that is fitted to the measured shifts of 5 sites. So few sites, none of them in an alloy, make the known error itself unsure, and three of them are complex ions, which we calculated in salts of our own choice. We haven't compared this nucleus's calculated couplings with measured ones.", "Spin–orbit coupling is left out, which can move the gradients at and beside Os. In our tests it moved some heavy elements' by next to nothing, and Bi's in Bi₂Se₃ by over half.", "The gradients are those of the magnetic state, whose order, uneven filling of the orbitals or slight distortion can give a site a gradient or an asymmetry that the structure's symmetry forbids.", "The gradient at Os depends on how its open d shell is filled, which spin–orbit coupling, left out here, can change. In our tests on four salts of Fe with nearly degenerate d orbitals, the splittings were mostly 1.6 to 3 times too large.", "The remaining notes are on the crystal's structure and ground state.", "The ground state's two gaps alone don't show whether spin–orbit coupling has inverted the bands.", "The magnetic orders were compared without spin–orbit coupling, which is strong on Os, and can change which is lowest.", "r²SCAN can choose the wrong magnetic order, or give one to a crystal that really has none."], "caution": "The crystal's structure or ground state is in some doubt; see the notes after the results.", "values": {"sites": {"Os": {"isomer_shift_mm_per_s": -0.95, "quadrupole_coupling_mm_per_s": -3.56, "Vzz_1e21_V_per_m2": -5.0, "asymmetry": 0.65, "Vzz_axis": "along a (towards a neighbouring O)", "contact_hyperfine_field_T": null}}}, "structure": {"cell": {"a": 3.82, "b": 5.685, "c": 12.626}, "sites": [["K", "4i", 0, 0, 0.2816], ["Sr", "2b", 0, 0.5, 0.5], ["Os", "2d", 0.5, 0, 0.5], ["O", "2c", 0.5, 0.5, 0], ["O", "8l", 0, 0.2587, 0.1054]], "relaxed_in": "r²SCAN", "starting_structure": "a calculated one from the Alexandria database"}, "ground_state": {"method": "r²SCAN", "program": "dft", "energy_above_hull_meV_per_atom": 34, "magnetic_order": "antiferromagnetic"}, "notes_on_the_results": {"notes": ["At Os the calculation gives a contact hyperfine field of size 61.3 T.", "By Löwdin's projections in the DFT code, Os's d orbitals hold 5.64 electrons, and dxy + dx²−y² − (dxz + dyz)/2 − dz² is −0.31, with z along the axis of Vzz. These counts move charge from anions to cations, so they compare only between sites with like neighbours, and to about 0.03 electron. A positive imbalance makes Vzz more positive, but uneven p orbitals, which aren't counted, often outweigh it.", "The remaining notes are on the crystal's structure and ground state.", "Without a U, the gap in r²SCAN of a compound with moments on an open d shell can be several times too narrow."]}, "run_times": {"this_property": ["r²SCAN single point with electric field gradients (18 atoms, 135 k-points, spin-polarised): 2.8 min on 4 vCPUs (Intel Xeon).", "r²SCAN single point (18 atoms, 135 k-points, spin-polarised): 46 s on 16 vCPUs (Intel Xeon).", "Together these used 24 vCPU-minutes."]}}